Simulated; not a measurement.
{"formula": "AgHgInBr4", "space_group": "C2/m", "property": "Bader charges", "method": {"name": "r²SCAN+rVV10, with Bader's analysis of the density", "program": "our DFT code", "known_error": "In our tests on over 100 crystals, our DFT code's and VASP's mean charges of an element differed by 0.01 e in the median, and by about 0.3 e at most, in perchlorates, where our DFT code's match a calculation with all the electrons."}, "notes": ["A Bader charge is not an oxidation state: in a salt it's usually smaller, and in an alloy it also counts how the atoms share the space.", "Our own script averages the atoms' charges, and gives any maximum of the density on a bond between two like atoms of a non-metal or metalloid to those atoms.", "The values leave out spin–orbit coupling.", "The remaining notes are on the crystal's structure and ground state.", "r²SCAN+rVV10 puts Cu's and Ag's filled d levels too high, so such a compound's gap is typically 1 to 2 eV too narrow, and can close."], "caution": "The crystal's structure or ground state is in some doubt; see the notes after the results.", "values": {"mean_charges_e": {"Ag": 0.39, "Hg": 0.19, "In": 1.44, "Br": -0.5}, "mean_basin_volumes_Å3": {"Ag": 22.2, "Hg": 30.8, "In": 18.8, "Br": 36.1}}, "structure": {"cell": {"a": 11.702, "b": 7.785, "c": 12.678, "beta": 131.48}, "sites": [["Ag", "4i", 0.1562, 0, 0.1066], ["Hg", "4i", 0.0343, 0, 0.8337], ["In", "4i", 0.2914, 0, 0.7046], ["Br", "4i", 0.2563, 0, 0.4873], ["Br", "4i", 0.5746, 0, 0.9097], ["Br", "8j", 0.3504, 0.2546, 0.2912]], "relaxed_in": "r²SCAN+rVV10", "starting_structure": "a calculated one from the Alexandria database"}, "ground_state": {"method": "r²SCAN+rVV10", "program": "our DFT code", "energy_above_hull_meV_per_atom": 78, "magnetic_order": "none"}, "notes_on_the_results": {"notes": ["The remaining notes are on the crystal's structure and ground state.", "The crystal's relaxation moved far from the starting structure."]}, "run_times": {"this_property": ["Our DFT code, r²SCAN+rVV10 single point with Bader charges (14 atoms, 96 k-points): 16 s on 16 vCPUs (Intel Xeon)."]}}